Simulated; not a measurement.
{"formula": "Ba2Fe3O8", "space_group": "P-1", "property": "infrared spectrum", "method": {"name": "r²SCAN+U (U = 2.5 eV on Fe), from the harmonic vibrations at Γ and the Born charges, with those charges from Berry phases, and with the electronic permittivity in HSE06", "program": "dft", "known_error": "In our tests of r²SCAN on 200 measured infrared and Raman lines of 41 crystals, half of the frequencies were within 1.6% and nine in ten within 7%, soft ones worst, but no intensity was compared with a measurement; none of those tests was on a magnet."}, "notes": ["In our tests HSE06's electronic permittivity was 5% below the measured one in MnO, and 7 to 25% below PBEsol+U's in four oxides.", "By symmetry, the optical modes are 18Ag, seen in Raman spectra alone; and 18Au, seen in infrared spectra alone.", "Only a few kinds of bond are examined in naming a mode's motion, so it may also stretch others.", "The lines are at their harmonic, transverse frequencies. Stability away from Γ wasn't calculated. Intensities are areas, averaged over directions and for a mole of the formula as it's written. A relative one has the largest as 100, and is null where symmetry forbids the line. Only the main shares of the kinetic energy are given.", "The remaining notes are on the crystal's structure and ground state.", "In our tests on oxides, the gap in r²SCAN with a U missed measured ones by 0.5 eV on average, and was about as often too wide as too narrow.", "r²SCAN+U can choose the wrong magnetic order, or give one to a crystal that really has none.", "With a U, an order of the d orbitals can distort a crystal far more than it really does."], "caution": "The crystal's structure or ground state is in some doubt; see the notes after the results.", "structure": {"cell": {"a": 5.265, "b": 6.391, "c": 6.476, "alpha": 110.29, "beta": 112.62, "gamma": 94.62}, "sites": [["Ba", "2i", 0.2534, 0.7198, 0.4456], ["Fe", "1a", 0, 0, 0], ["Fe", "2i", 0.4206, 0.2716, 0.9681], ["O", "2i", 0.1019, 0.0242, 0.7617], ["O", "2i", 0.2507, 0.2878, 0.1844], ["O", "2i", 0.3051, 0.4718, 0.7899], ["O", "2i", 0.3613, 0.8746, 0.1546]], "relaxed_in": "r²SCAN+U (U = 2.5 eV on Fe)", "starting_structure": "a guess, made by putting other elements into a known structure and scaling its cell"}, "values": {"infrared_active_lines": 18, "strongest_line_cm-1": 500, "its_intensity_km_per_mol": 2854, "total_intensity_km_per_mol": 12380, "highest_polar_longitudinal_frequency_cm-1": 723, "lines": [{"frequency_cm-1": 93, "symmetry": "Ag", "relative_intensity": null, "raman_active": true, "kinetic_energy": "Ba 94%"}, {"frequency_cm-1": 100, "symmetry": "Au", "relative_intensity": 2, "raman_active": false, "kinetic_energy": "Ba 44%, Fe 38%, O 18%"}, {"frequency_cm-1": 106, "symmetry": "Ag", "relative_intensity": null, "raman_active": true, "kinetic_energy": "Ba 96%"}, {"frequency_cm-1": 108, "symmetry": "Ag", "relative_intensity": null, "raman_active": true, "kinetic_energy": "Ba 87%"}, {"frequency_cm-1": 119, "symmetry": "Au", "relative_intensity": 2, "raman_active": false, "kinetic_energy": "Ba 44%, Fe 41%"}, {"frequency_cm-1": 136, "symmetry": "Au", "relative_intensity": 22, "raman_active": false, "kinetic_energy": "Fe 51%, O 26%, Ba 23%"}, {"frequency_cm-1": 142, "symmetry": "Au", "relative_intensity": 25, "raman_active": false, "kinetic_energy": "Fe 37%, Ba 33%, O 30%"}, {"frequency_cm-1": 158, "symmetry": "Ag", "relative_intensity": null, "raman_active": true, "kinetic_energy": "O 63%, Fe 31%"}, {"frequency_cm-1": 174, "symmetry": "Ag", "relative_intensity": null, "raman_active": true, "kinetic_energy": "O 58%, Fe 30%"}, {"frequency_cm-1": 193, "symmetry": "Au", "relative_intensity": 3, "raman_active": false, "kinetic_energy": "O 51%, Fe 43%"}, {"frequency_cm-1": 231, "symmetry": "Ag", "relative_intensity": null, "raman_active": true, "kinetic_energy": "O 71%, Fe 27%"}, {"frequency_cm-1": 236, "symmetry": "Au", "relative_intensity": 15, "raman_active": false, "kinetic_energy": "O 73%, Fe 25%"}, {"frequency_cm-1": 241, "symmetry": "Ag", "relative_intensity": null, "raman_active": true, "kinetic_energy": "O 67%, Fe 32%"}, {"frequency_cm-1": 249, "symmetry": "Au", "relative_intensity": 25, "raman_active": false, "kinetic_energy": "O 78%, Fe 20%"}, {"frequency_cm-1": 279, "symmetry": "Ag", "relative_intensity": null, "raman_active": true, "kinetic_energy": "O 80%, Fe 20%"}, {"frequency_cm-1": 303, "symmetry": "Ag", "relative_intensity": null, "raman_active": true, "kinetic_energy": "O 53%, Fe 46%"}, {"frequency_cm-1": 308, "symmetry": "Au", "relative_intensity": 8, "raman_active": false, "kinetic_energy": "O 78%, Fe 21%"}, {"frequency_cm-1": 337, "symmetry": "Au", "relative_intensity": 19, "raman_active": false, "kinetic_energy": "O 68%, Fe 32%"}, {"frequency_cm-1": 341, "symmetry": "Ag", "relative_intensity": null, "raman_active": true, "kinetic_energy": "O 79%, Fe 21%"}, {"frequency_cm-1": 346, "symmetry": "Au", "relative_intensity": 58, "raman_active": false, "kinetic_energy": "O 74%, Fe 25%"}, {"frequency_cm-1": 382, "symmetry": "Ag", "relative_intensity": null, "raman_active": true, "kinetic_energy": "O 86%"}, {"frequency_cm-1": 385, "symmetry": "Au", "relative_intensity": 12, "raman_active": false, "kinetic_energy": "O 50%, Fe 50%"}, {"frequency_cm-1": 401, "symmetry": "Au", "relative_intensity": 30, "raman_active": false, "kinetic_energy": "O 85%", "motion": "stretches Fe–O"}, {"frequency_cm-1": 416, "symmetry": "Ag", "relative_intensity": null, "raman_active": true, "kinetic_energy": "O 95%", "motion": "stretches Fe–O"}, {"frequency_cm-1": 430, "symmetry": "Ag", "relative_intensity": null, "raman_active": true, "kinetic_energy": "O 99%", "motion": "stretches Fe–O"}, {"frequency_cm-1": 465, "symmetry": "Au", "relative_intensity": 2, "raman_active": false, "kinetic_energy": "O 99%", "motion": "stretches Fe–O"}, {"frequency_cm-1": 500, "symmetry": "Au", "relative_intensity": 100, "raman_active": false, "kinetic_energy": "O 70%, Fe 30%", "motion": "stretches Fe–O"}, {"frequency_cm-1": 506, "symmetry": "Ag", "relative_intensity": null, "raman_active": true, "kinetic_energy": "O 92%", "motion": "stretches Fe–O"}, {"frequency_cm-1": 521, "symmetry": "Ag", "relative_intensity": null, "raman_active": true, "kinetic_energy": "O 79%, Fe 21%", "motion": "stretches Fe–O"}, {"frequency_cm-1": 559, "symmetry": "Au", "relative_intensity": 6, "raman_active": false, "kinetic_energy": "O 88%", "motion": "stretches Fe–O"}, {"frequency_cm-1": 592, "symmetry": "Au", "relative_intensity": 52, "raman_active": false, "kinetic_energy": "O 70%, Fe 30%", "motion": "stretches Fe–O"}, {"frequency_cm-1": 593, "symmetry": "Ag", "relative_intensity": null, "raman_active": true, "kinetic_energy": "O 79%, Fe 21%", "motion": "stretches Fe–O"}, {"frequency_cm-1": 608, "symmetry": "Au", "relative_intensity": 41, "raman_active": false, "kinetic_energy": "O 80%, Fe 20%", "motion": "stretches Fe–O"}, {"frequency_cm-1": 619, "symmetry": "Ag", "relative_intensity": null, "raman_active": true, "kinetic_energy": "O 100%", "motion": "stretches Fe–O"}, {"frequency_cm-1": 661, "symmetry": "Ag", "relative_intensity": null, "raman_active": true, "kinetic_energy": "O 89%", "motion": "stretches Fe–O"}, {"frequency_cm-1": 664, "symmetry": "Au", "relative_intensity": 12, "raman_active": false, "kinetic_energy": "O 79%, Fe 21%", "motion": "stretches Fe–O"}]}, "ground_state": {"method": "r²SCAN+U", "program": "dft", "energy_above_hull_meV_per_atom": 54, "magnetic_order": "antiferromagnetic"}, "notes_on_the_results": {"notes": ["The Born charges, as means over directions and each element's atoms, are 2.93 for Ba, 3.95 for Fe and −2.22 for O. A line's dipole needn't follow from the mean Born charges, since their principal values run from 1.49 to 7.16 for Fe and from −4.11 to −0.90 for O.", "The remaining notes are on the crystal's structure and ground state.", "The crystal's relaxation began in space group C2/m with 13 atoms in the primitive cell, and didn't keep that symmetry.", "Against the structure on which the magnetic orders were first compared, the lowest one's relaxation strains the crystal by up to 8.4% and shifts atoms by up to 0.92 Å."]}, "run_times": {"this_property": ["r²SCAN+U finite-difference Γ-point phonons with their ground state (26 atoms, 72 k-points, spin-polarised): 40 min on 16 vCPUs (Intel Xeon).", "r²SCAN+U single point with Berry-phase polarisation, 40 runs (26 atoms, 168 k-points, spin-polarised): 48 s to 5.0 min each on 16 vCPUs, summing to 80 min.", "HSE06 single point (26 atoms, 24 k-points, spin-polarised): 10 min on 16 vCPUs (AMD EPYC).", "HSE06 DFPT permittivity and Born charges with their ground state (26 atoms, 24 k-points, further k-points of its own for the field's response, spin-polarised): 15 min on 32 vCPUs (Intel Xeon).", "Together these used 43 vCPU-hours."]}}